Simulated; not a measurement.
{"formula": "ZnGa2Se2S2", "space_group": "P1", "property": "spin–orbit splittings at the band edges", "method": {"name": "r²SCAN with spin–orbit coupling", "program": "dft", "known_error": "In our tests on 11 semiconductors with no atom heavier than tellurium, r²SCAN's split-off energies were typically 5% under the measured ones (in Carrier and Wei, arXiv:cond-mat/0403409), while its gaps are usually too narrow, and its spin splittings have had only one test against measurement (Sakano et al., arXiv:1205.3005)."}, "notes": ["The bands, and so the gap, were made self-consistent with spin–orbit coupling, with no atom moved.", "The remaining notes are on the crystal's structure and ground state.", "The gap in r²SCAN is typically 20 to 30% too narrow, by our tests."], "structure": {"cell": {"a": 5.427, "b": 5.458, "c": 6.532, "alpha": 113.81, "beta": 114.32, "gamma": 90.05}, "sites": [["Zn", "1a", 0, 0, 0], ["Ga", "1a", 0.2604, 0.7597, 0.4988], ["Ga", "1a", 0.4989, 0.518, 0.9976], ["Se", "1a", 0.1065, 0.1421, 0.7287], ["Se", "1a", 0.8692, 0.3859, 0.269], ["S", "1a", 0.3841, 0.8827, 0.2522], ["S", "1a", 0.6221, 0.63, 0.745]], "relaxed_in": "r²SCAN", "starting_structure": "a calculated one from the Open Quantum Materials Database"}, "values": {"r²SCAN_gap_without_the_coupling_eV": 2.36, "r²SCAN_gap_with_the_coupling_eV": 2.31, "valence_top_at": "Γ", "conduction_bottom_at": "Γ", "valence_split_off_energy_eV": 0.24, "valence_spin_splitting_meV": 0, "valence_spin_splitting_coefficient_α_eV_Å": 0.15, "conduction_spin_splitting_meV": 0, "conduction_spin_splitting_coefficient_α_eV_Å": 0.13}, "ground_state": {"method": "r²SCAN", "program": "dft", "energy_above_hull_meV_per_atom": 5, "magnetic_order": "none"}, "notes_on_the_results": {"notes": ["Without the coupling, the valence edge at Γ has three levels within 181 meV. With it, the second pair of levels there lies 120 meV lower than the first, and the third 328 meV lower. That fits one threefold level which the crystal field has split, with a split-off energy of 236 meV, though the levels' orbitals weren't examined.", "Without the coupling, the conduction edge isn't a threefold level that lies clear of the other bands, so it gets no split-off energy.", "Spins at the valence edge: the band's two branches lie within 1 meV of each other. Near Γ they part by 2αk, with a linear coefficient α of 0.15 eV Å roughly along [3 −1 3] and under 0.05 across it. The spins keep mostly to one axis, roughly along [0 3 2]. Their component along it makes up 93% of their squared length, with each direction of k weighted by its splitting squared. But the spin–orbit field that splits the branches keeps less to one axis than the spins do, since they follow it more fully along some axes than along others. The field's share, which is the largest α² over the sum of α² along α's three principal axes, is 88%, and counts as the overall share. Rashba's pattern makes up 67% of the spins' squared length, with the same weights.", "Spins at the conduction edge: the band's two branches lie within 1 meV of each other. Near Γ they part by 2αk, with a linear coefficient α of 0.13 eV Å roughly across [3 1 0] and next to nothing along it. The spins circle round the point at right angles to k, in Rashba's pattern. Their component along any one axis makes up at most 57% of their squared length, with each direction of k weighted by its splitting squared. Rashba's pattern makes up 97% of the spins' squared length, with the same weights."]}, "run_times": {"this_property": ["r²SCAN+SOC single point with band energies (7 atoms, 72 k-points, with a search for the band edges over many further k-points): 17 s on 16 vCPUs (AMD EPYC)."]}}